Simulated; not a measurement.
{"formula": "HgCdTe2", "space_group": "Pmn2_1", "property": "band gap under pressure", "method": {"name": "r²SCAN+rVV10, from cells of slightly less and more volume with the shape and atoms relaxed, at 0 K", "program": "dft", "known_error": "In our tests of r²SCAN on nine mostly stiff crystals without moments, the gap's dE/d ln V was on average 1.0 eV from the measured one and its dE/dP 7 meV per GPa, though a soft crystal's error per GPa can be many times that."}, "notes": ["The remaining notes are on the crystal's structure and ground state.", "The ground state's two gaps alone don't show whether spin–orbit coupling has inverted the bands.", "With spin–orbit coupling a gap in r²SCAN+rVV10 is usually too narrow, unless the bands are inverted, so it needn't be nearer the real one than the gap without."], "caution": "Some of these results are doubtful; see the notes after them.", "values": {"gap_slope_with_pressure_meV_per_GPa": 63.3, "gap_slope_with_log_volume_eV": -2.7, "least_direct_gap_slope_with_log_volume_eV": -2.7, "hydrostatic_bulk_modulus_GPa": 42.6}, "structure": {"cell": {"a": 4.604, "b": 7.965, "c": 7.568}, "sites": [["Hg", "2a", 0, 0.0829, 0], ["Cd", "2a", 0, 0.4177, 0.4997], ["Te", "2a", 0, 0.0841, 0.3739], ["Te", "2a", 0, 0.4173, 0.8729]], "relaxed_in": "r²SCAN+rVV10", "starting_structure": "a calculated one from the Alexandria database"}, "ground_state": {"method": "r²SCAN+rVV10", "program": "dft", "energy_above_hull_meV_per_atom": 9, "band_gap_eV": 0.31, "band_gap_with_spin_orbit_eV": 0.08, "magnetic_order": "none"}, "notes_on_the_results": {"notes": ["With 1% less and more volume (steps of 0.01 in ln V), and the shape and atoms relaxed, the pressure changes by +0.44 and −0.42 GPa, which is a bulk modulus of 42.6 GPa. Each 1% of volume changes a by 0.35%, b by 0.34% and c by 0.31%.", "The r²SCAN+rVV10 gap changes by +27 meV when squeezed and by −27 meV when stretched, so dE/d ln V is −2.70 eV and dE/dP is 63.3 meV per GPa.", "The gap stays direct, so the least direct gap has nearly the same slope.", "Spin–orbit coupling more than halves the gap in r²SCAN+rVV10, so these values, which leave it out, may be far off.", "The remaining notes are on the crystal's structure and ground state.", "In r²SCAN+rVV10, a gap as narrow as this crystal's is often half the real one, or less."]}, "run_times": {"this_property": ["r²SCAN+rVV10 relaxation in a fixed cell, 8 runs (8 atoms, 144 k-points): from 10 s (1 step) to 21 s (4 steps) on 16 vCPUs (AMD EPYC), summing to 1.8 min.", "r²SCAN+rVV10 single point with band energies, 3 runs (8 atoms, 90 k-points, bands at 47 k-points): 18 to 20 s each on 4 vCPUs (AMD EPYC), summing to 56 s.", "Together these used 32 vCPU-minutes."]}}